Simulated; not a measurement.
{"formula": "NH4VO3", "space_group": "Pbcm", "property": "band gap under pressure", "method": {"name": "r²SCAN+rVV10, from cells of slightly less and more volume with the shape and atoms relaxed, at 0 K", "program": "dft", "known_error": "In our tests of r²SCAN on nine mostly stiff crystals without moments, the gap's dE/d ln V was on average 1.0 eV from the measured one and its dE/dP 7 meV per GPa, though a soft crystal's error per GPa can be many times that."}, "notes": ["Its molecules, chains or layers are only weakly bound to one another, so the modulus, and any slope per GPa, is rough.", "The remaining notes are on the crystal's structure and ground state.", "In our tests on thirteen oxides of pentavalent V, the gap in r²SCAN was from 13% narrower than the measured one to 30% wider, and more often wider."], "caution": "Some of these results are doubtful; see the notes after them.", "structure": {"cell": {"a": 4.764, "b": 11.743, "c": 5.77}, "sites": [["N", "4d", 0.0616, 0.0853, 0.25], ["H", "4d", 0.1108, 0.5309, 0.25], ["H", "4d", 0.2495, 0.0399, 0.25], ["H", "8e", 0.0558, 0.1367, 0.1067], ["V", "4d", 0.4572, 0.8263, 0.25], ["O", "4c", 0.423, 0.25, 0], ["O", "4d", 0.1147, 0.8291, 0.25], ["O", "4d", 0.4319, 0.4599, 0.25]], "relaxed_in": "r²SCAN+rVV10", "starting_structure": "a calculated one from the Materials Project"}, "values": {"gap_slope_with_pressure_meV_per_GPa": -18.9, "gap_slope_with_log_volume_eV": 0.84, "least_direct_gap_slope_with_log_volume_eV": 0.41, "hydrostatic_bulk_modulus_GPa": 44.4}, "ground_state": {"method": "r²SCAN+rVV10", "program": "dft", "energy_above_hull_meV_per_atom": 0, "band_gap_eV": 3.48, "magnetic_order": "none"}, "notes_on_the_results": {"notes": ["With 2% less and more volume (steps of 0.02 in ln V), and the shape and atoms relaxed, the pressure changes by +0.94 and −0.84 GPa, which is a bulk modulus of 44.4 GPa. Each 1% of volume changes a by 0.36%, b by 0.35% and c by 0.29%.", "The r²SCAN+rVV10 gap changes by −17 meV when squeezed and by +16 meV when stretched, so dE/d ln V is 0.84 eV and dE/dP is −18.9 meV per GPa.", "The least direct gap changes by −9 meV when squeezed and by +8 meV when stretched, so its dE/d ln V is 0.41 eV and its dE/dP is −9.3 meV per GPa.", "Its elastic constants didn't settle whether the structure is mechanically stable, and these results are for it with its symmetry kept.", "A slope of under 1 eV in the volume is within the method's error, so even its sign is unsure."]}, "run_times": {"this_property": ["r²SCAN+rVV10 relaxation in a fixed cell, 6 runs (36 atoms, 120 k-points): from 14 s (1 step) to 43 s (7 steps) on 16 vCPUs, summing to 2.5 min.", "r²SCAN+rVV10 single point with band energies, 3 runs (36 atoms, 36 k-points, bands at 44 k-points): 9 s each on 16 vCPUs (AMD EPYC), summing to 27 s.", "Together these used 46 vCPU-minutes."]}}